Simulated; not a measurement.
{"formula": "SrCaGa3", "space_group": "Cmcm", "property": "relaxed structure and formation energy", "method": {"name": "r²SCAN", "program": "dft", "known_error": "On alloys and other crystals with few anions or none in our tests, it missed measured formation enthalpies by 0.05 eV per atom and volumes by 1.5% on average. Its competing phases and elements may have used one too. Put on one zero, their energies agreed within 0.13 meV per atom in nine of ten, but about one magnetic run in fifty ended in another state."}, "notes": ["A learned potential took the relaxation's first steps, and DFT finished it. No distortion of lower symmetry was looked for, except any that an order of spins or orbitals brings, so the crystal may be unstable against one.", "The hull is built from a list of measured and predicted phases of these elements, in the same method. Most of those were relaxed by a learned potential and then loosely by DFT, which in a few left the potential's cell as it was.", "The states at the Fermi level are averaged over about 0.1 eV.", "A label such as Ga1 counts that element's sites, in the structure's order.", "Our list of phases has no other structure of this formula, so none was compared."], "values": {"formation_energy_eV_per_atom": -0.564, "energy_above_hull_meV_per_atom": 11, "cohesive_energy_eV_per_atom": 3.04, "band_gap_eV": 0.0, "states_at_fermi_level_per_eV_per_atom": 0.47, "unenhanced_sommerfeld_coefficient_mJ_per_K2_per_mol_of_atoms": 1.11, "density_g_per_cm3": 4.3, "volume_Å3_per_atom": 26.02, "magnetic_order": "none", "dimensions_of_bonding": 3, "is_polar": false, "nearest_neighbours_Å": {"Ga–Ga": 2.48, "Ca–Ga": 3.18, "Sr–Ga": 3.41}, "neighbours": {"Sr": "12 Ga (8 at 3.41, 2 at 3.42 and 2 at 3.48 Å) and 2 Ca at 4.04 Å", "Ca": "7 Ga (2 at 3.18, 1 at 3.24 and 4 at 3.28 Å), 4 Ca at 3.98 Å and 2 Sr at 4.04 Å", "Ga1": "3 Ga (1 at 2.51 and 2 at 2.52 Å), 2 Ca at 3.18 Å and 4 Sr at 3.41 Å", "Ga2": "3 Ga (2 at 2.48 and 1 at 2.51 Å) and 6 Sr (4 at 3.41 and 2 at 3.42 Å)", "Ga3": "2 Ga at 2.52 Å (116° apart), 5 Ca (1 at 3.24 and 4 at 3.28 Å) and 2 Sr at 3.48 Å"}, "lowest_mixture_of_other_formulas": [{"formula": "SrGa2", "space_group": "P6/mmm", "share_of_atoms": 0.6, "formation_energy_eV_per_atom": -0.602, "structure_is_from": "the Materials Project"}, {"formula": "CaGa", "space_group": "Cmcm", "share_of_atoms": 0.4, "formation_energy_eV_per_atom": -0.534, "structure_is_from": "the Materials Project"}], "energy_above_that_mixture_meV_per_atom": 11}, "structure": {"cell": {"a": 4.669, "b": 25.992, "c": 4.288}, "sites": [["Sr", "4c", 0, 0.0722, 0.25], ["Ca", "4c", 0, 0.7962, 0.25], ["Ga", "4c", 0, 0.3795, 0.25], ["Ga", "4c", 0, 0.4761, 0.25], ["Ga", "4c", 0, 0.6717, 0.25]], "relaxed_in": "r²SCAN", "before_relaxation": {"source": "a calculated one from the Alexandria database", "space_group": "Cmcm", "cell": {"a": 4.685, "b": 26.297, "c": 4.309}, "sites": [["Sr", "4c", 0, 0.0725, 0.25], ["Ca", "4c", 0, 0.796, 0.25], ["Ga", "4c", 0, 0.3793, 0.25], ["Ga", "4c", 0, 0.4756, 0.25], ["Ga", "4c", 0, 0.673, 0.25]]}}, "notes_on_the_results": {"notes": ["The formation energy is relative to fcc Sr (ferromagnetic in r²SCAN, unlike the real metal; the moments lower it by about 8 meV per atom), fcc Ca and α-Ga.", "The relaxed crystal is itself among the listed phases, one from Alexandria.", "No moments survive from a start with parallel spins."]}, "run_times": {"relaxation_and_ground_state": ["The learned potential PET-MAD, first guess at the structure, which DFT may not use (10 atoms): 16 s on 4 vCPUs (AMD EPYC).", "r²SCAN single point, 4 runs (10 atoms): from 15 s (120 k-points, light settings) to 26 s (336 k-points) on 4 vCPUs (AMD EPYC), summing to 85 s.", "r²SCAN relaxation (10 atoms, 144 k-points, 5 steps): 11 s on 16 vCPUs (AMD EPYC).", "r²SCAN single point with band energies (10 atoms, 168 k-points, bands at 168 k-points): 16 s on 16 vCPUs (AMD EPYC).", "Together these used 14 vCPU-minutes."]}}